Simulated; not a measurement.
{"formula": "Hf2NbTe2", "space_group": "I4/mmm", "property": "orbital make-up of the electronic states", "method": {"name": "r²SCAN+rVV10, with Löwdin's projections of the states", "program": "our DFT code", "known_error": "In our tests on 61 crystals, our DFT code and VASP agreed within 0.05 eV on a centre and 1 point on a share nine times in ten, but another choice of orbitals often changes a share by 10 to 60% of itself, and typically moves a centre by 0.1 eV, or by 0.3 for an early metal's d and 0.7 for a metal's p."}, "notes": ["Our DFT code projects the states on free atoms' orbitals, made orthogonal by Löwdin's method, and our own script averages over energy, so counts and shares are approximate.", "A shell's centre is the mean energy of the middle 80% of its filled states, over all its element's atoms, and its marks are the means around their 10% and 90% points. Its count includes its share of the bonds, so a formally empty shell has one too.", "Energies are from the Fermi level, and states are counted down to −17 eV. A shell may have gaps between its marks, so its centre is a mean and needn't be a level. Weight in a distant band can pull a mark far out, and the centre too.", "Densities of states are of both spins, and are converged to about 5%, except beside narrow peaks and in dips. Those at the Fermi level are averaged over about 0.1 eV, so beside a steep edge they take in its tail.", "The rest of the states lies in shells that aren't named, such as most elements' outer s, or in no orbital, as between the atoms. Most metals' empty p shells aren't projected on, so their neighbours' counts and shares take in part of that weight.", "These states are calculated without spin–orbit coupling, which would split Hf 5d and Te 5p."], "values": {"filled_shells": {"Hf 5d": {"electrons_per_atom": 3.0, "centre_eV": -2.36, "lower_mark_eV": -6.7, "upper_mark_eV": -0.6}, "Nb 4d": {"electrons_per_atom": 4.3, "centre_eV": -1.67, "lower_mark_eV": -4.0, "upper_mark_eV": -0.5}, "Te 5s": {"electrons_per_atom": 1.7, "centre_eV": -12.14, "lower_mark_eV": -13.0, "upper_mark_eV": -7.6}, "Te 5p": {"electrons_per_atom": 4.3, "centre_eV": -3.81, "lower_mark_eV": -5.8, "upper_mark_eV": -1.7}}, "states_at_the_fermi_level_per_eV_per_atom": 0.43, "mean_states_per_eV_per_atom_in_ranges_from_the_fermi_level": {"−1.5 to 0 eV": 0.75, "−0.3 to 0 eV": 0.4, "0 to 0.3 eV": 0.53, "0 to 1.5 eV": 0.48}, "shares_at_the_fermi_level_percent": {"Hf 5d": 49, "Nb 4d": 34, "Te 5p": 12, "Te 5s": 1, "the rest": 3}, "states_at_the_fermi_level_per_eV_per_atom_of_its_element": {"Hf 5d": 0.52, "Nb 4d": 0.72, "Te 5s": 0.011, "Te 5p": 0.13}}, "structure": {"cell": {"a": 3.646, "c": 18.064}, "sites": [["Hf", "4e", 0, 0, 0.4122], ["Nb", "2a", 0, 0, 0], ["Te", "4e", 0, 0, 0.1648]], "relaxed_in": "r²SCAN+rVV10", "starting_structure": "a calculated one from the Open Quantum Materials Database"}, "ground_state": {"method": "r²SCAN+rVV10", "program": "our DFT code", "energy_above_hull_meV_per_atom": 0, "magnetic_order": "none"}, "notes_on_the_results": {"notes": ["Within 1.5 eV of the Fermi level the density of states, per eV and atom and averaged over about 0.1 eV, is highest (1.32) at −1.05 eV. It stays above half of that from −1.73 to −0.63 eV, which reaches beyond those 1.5 eV. Within 1.5 eV of the Fermi level it is lowest (0.34) at −0.30 eV."]}, "run_times": {"this_property": ["Our DFT code, r²SCAN+rVV10 single point with density of states (5 atoms, 10×10×10 k-mesh, 18×18×18 k-mesh for the density of states): 21 s on 16 vCPUs (AMD EPYC)."]}}